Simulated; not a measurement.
{"formula": "DyAu2Al2", "space_group": "P4/nmm", "property": "Mössbauer parameters", "of": {"nucleus": "197Au"}, "method": {"name": "r²SCAN", "program": "our DFT code", "known_error": "Those of linear gold(I) were 11 to 38% too small, and those of square-planar gold(III) up to 1.9 mm/s off, most of all where the measured one is near zero."}, "notes": ["Spin–orbit coupling is left out, which can move the gradients at and beside Au. In our tests it moved some heavy elements' by next to nothing, and Bi's in Bi₂Se₃ by over half.", "The line was fitted to shifts from −1.47 to +2.45 mm/s, so one outside that range may be further off.", "The remaining notes are on the crystal's structure and ground state.", "Dy is calculated as trivalent, with its 4f electrons held in the core, so their moment and levels are left out. Its PAW file is pslibrary's, regenerated with an added f projector that was set by agreement with VASP.", "The ground state's values with spin–orbit coupling are our DFT code's without it, plus the changes that VASP finds in r²SCAN, since our DFT code can't add it with our PAW files that hold 4f electrons in the core."], "values": {"sites": {"Au1": {"isomer_shift_mm_per_s": null, "quadrupole_splitting_mm_per_s": -1.17, "Vzz_1e21_V_per_m2": -11.1, "asymmetry": 0, "Vzz_axis": "along c"}, "Au2": {"isomer_shift_mm_per_s": null, "quadrupole_splitting_mm_per_s": 0.8, "Vzz_1e21_V_per_m2": 7.56, "asymmetry": 0, "Vzz_axis": "along c (towards a neighbouring Al)"}}}, "structure": {"origin_choice": 2, "cell": {"a": 4.301, "c": 10.471}, "sites": [["Dy", "2c", 0.25, 0.25, 0.249], ["Au", "2a", 0.75, 0.25, 0], ["Au", "2c", 0.25, 0.25, 0.6338], ["Al", "2b", 0.75, 0.25, 0.5], ["Al", "2c", 0.25, 0.25, 0.8678]], "relaxed_in": "r²SCAN", "starting_structure": "a calculated one from the Open Quantum Materials Database"}, "ground_state": {"method": "r²SCAN", "program": "our DFT code", "energy_above_hull_meV_per_atom": 0, "magnetic_order_without_4f_moments": "none"}, "notes_on_the_results": {"notes": ["The parameters are for atoms at rest. Velocities are for the γ ray of 77.3 keV. The splitting has the sign of eQVzz, for the ground level's tabulated quadrupole moment Q of +547 mb (Stone, IAEA, INDC(NDS)-0833, 2021). A site's number counts its element's sites in the structure's order.", "At Au1 the isomer shift comes out as +3.98 mm/s.", "At Au2 the isomer shift comes out as +5.57 mm/s.", "By Löwdin's projections in our DFT code, Au1's d orbitals hold 9.59 electrons, and dxy + dx²−y² − (dxz + dyz)/2 − dz² is +0.02, with z along the axis of Vzz; Au2's d orbitals hold 9.53 electrons, and dxy + dx²−y² − (dxz + dyz)/2 − dz² is 0.00, with z along the axis of Vzz. These counts move charge from anions to cations, so they compare only between sites with like neighbours, and to about 0.03 electron. A positive imbalance makes Vzz more positive, but uneven p orbitals, which aren't counted, often outweigh it.", "The isomer shift is against a source in Pt, from the density at the nucleus by a straight line that is fitted to the measured shifts of 12 sites. It misses those by nearly a fifth of their range, so the shift isn't given as a value. Any hyperfine field from the 4f moments of Dy is left out."]}, "run_times": {"this_property": ["Our DFT code, r²SCAN single point with electric field gradients (10 atoms, 2,000 k-points): 2.3 min on 4 vCPUs (Intel Xeon).", "Our DFT code, r²SCAN single point with electric field gradients on a coarser k-mesh as a check (10 atoms, 968 k-points): 45 s on 4 vCPUs (Intel Xeon).", "Our DFT code, r²SCAN single point (10 atoms, 432 k-points): 16 s on 4 vCPUs (AMD EPYC).", "Together these used 13 vCPU-minutes."]}}